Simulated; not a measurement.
{"formula": "Ba3PdAl10O20", "space_group": "C2/m", "property": "Seebeck coefficient against doping and temperature", "of": {"carriers": "holes"}, "method": {"name": "Boltzmann equation at a constant relaxation time, on HSE06's bands with spin–orbit coupling, as our own script fitted them to its levels and r²SCAN's", "program": "The DFT code and BoltzTraP2 26.3.1", "known_error": "In our only tests with gaps over 1 eV in r²SCAN, on three oxides and TiCoSb, whose gaps reach 2.2 eV, it fell short of all 14 measured coefficients, typically by a third. Our checks add no k-points between the lines that a note describes, so a value can occasionally be off by several times what they show, above all where many bands cross near an edge, as in a supercell."}, "notes": ["Each mass is that of one parabolic band with as many holes and the same conductivity or Seebeck coefficient.", "While one sign of carrier conducts, the coefficient depends on how the relaxation time changes with energy, and not on its length. The second set of values has scattering in proportion to the density of states, which in doped crystals missed measurements by more, nearly always falling short, and sometimes had the wrong sign.", "The highest power factor is sought among the dopings of 10¹⁷ to 10²¹ per cm³ that give the coefficient the carriers' own sign, and leave the Fermi level within 0.5 eV of the gap.", "Doping only moves the Fermi level in the static crystal's bands, which is crude at 10²¹ per cm³. Phonon drag and polarons are left out, and whether the crystal can be so doped or so heated isn't calculated.", "The remaining notes are on the crystal's structure and ground state.", "In our tests on compounds of Rh, Ir, Pd, Pt or Au with oxygen or a halogen, the gap in r²SCAN was typically 30 to 50% narrower than HSE06's, which may itself be too wide."], "caution": "Some of these results are doubtful; see the notes after them.", "values": {"net_doping_per_cm3": [1e+18, 1e+19, 1e+20, 1e+21], "seebeck_coefficient_microvolt_per_K": {"300 K": [684, 485, 285, 70], "600 K": [718, 520, 320, 112], "900 K": [737, 538, 339, 131]}, "seebeck_coefficient_with_scattering_by_density_of_states_microvolt_per_K": {"300 K": [718, 520, 321, 102], "600 K": [761, 563, 363, 155], "900 K": [773, 574, 375, 160]}, "seebeck_coefficient_by_axis_microvolt_per_K": {"best conducting": {"300 K": [687, 488, 288, 71], "600 K": [719, 521, 321, 113], "900 K": [736, 538, 338, 129]}, "second": {"300 K": [618, 419, 219, null], "600 K": [null, null, null, null], "900 K": [null, null, null, null]}, "third": {"300 K": [null, null, null, null], "600 K": [null, null, null, null], "900 K": [null, null, null, null]}}, "conductivity_over_relaxation_time_1e18_per_ohm_m_s": {"300 K": [0.0063, 0.063, 0.63, 5.9], "600 K": [0.006, 0.06, 0.6, 5.8], "900 K": [0.0058, 0.058, 0.58, 5.6]}, "conductivity_over_relaxation_time_by_axis_1e18_per_ohm_m_s": {"best conducting": {"300 K": [0.018, 0.18, 1.8, 18], "600 K": [0.018, 0.18, 1.8, 17], "900 K": [0.017, 0.17, 1.7, 16]}, "second": {"300 K": [0.00049, 0.0049, 0.045, null], "600 K": [null, null, null, null], "900 K": [null, null, null, null]}, "third": {"300 K": [null, null, null, null], "600 K": [null, null, null, null], "900 K": [null, null, null, null]}}, "fermi_level_below_the_valence_band_top_eV": {"300 K": [-0.15, -0.1, -0.03, 0.07], "600 K": [-0.34, -0.22, -0.1, 0.07], "900 K": [-0.54, -0.36, -0.17, 0.05]}, "conductivity_mass_in_electron_masses": {"300 K": [4.5, 4.5, 4.5, 4.7], "600 K": [4.7, 4.7, 4.7, 4.8], "900 K": [4.8, 4.8, 4.9, 5.0]}, "seebeck_mass_in_electron_masses": {"300 K": [4.4, 4.4, 4.2, 2.4], "600 K": [2.8, 2.8, 2.8, 2.1], "900 K": [2.2, 2.2, 2.1, 1.7]}, "highest_power_factor_over_relaxation_time_1e10_W_per_m_K2_s": {"300 K": 6.5, "600 K": 9.2, "900 K": 11}, "doping_at_that_power_factor_per_cm3": {"300 K": 3e+20, "600 K": 4e+20, "900 K": 5e+20}, "seebeck_coefficient_at_that_power_factor_microvolt_per_K": {"300 K": 189, "600 K": 187, "900 K": 188}, "gap_of_these_bands_eV": 3.97}, "structure": {"cell": {"a": 15.597, "b": 11.328, "c": 5.031, "beta": 107.85}, "sites": [["Ba", "2a", 0, 0, 0], ["Ba", "4i", 0.2773, 0, 0.2553], ["Pd", "2b", 0, 0.5, 0], ["Al", "4h", 0, 0.3651, 0.5], ["Al", "8j", 0.1357, 0.287, 0.1647], ["Al", "8j", 0.147, 0.14, 0.6605], ["O", "4i", 0.1066, 0, 0.5331], ["O", "4i", 0.436, 0, 0.5967], ["O", "8j", 0.0702, 0.3753, 0.8817], ["O", "8j", 0.0855, 0.2553, 0.4344], ["O", "8j", 0.138, 0.1518, 0.999], ["O", "8j", 0.2387, 0.3563, 0.3085]], "relaxed_in": "r²SCAN", "starting_structure": "a guess, made by putting other elements into another crystal's structure, and relaxing or resizing it with learned potentials"}, "ground_state": {"method": "r²SCAN", "program": "dft", "energy_above_hull_meV_per_atom": 0, "magnetic_order": "none"}, "notes_on_the_results": {"notes": ["The bands are r²SCAN's, corrected by a fit to HSE06's own levels at 36 k-points. Near the edges the fit misses a point that is left out of it by about 7 meV, on average.", "The bands have a gap of 3.97 eV, against a gap of 2.55 eV in r²SCAN with spin–orbit coupling.", "Within 0.3 eV of their top, the valence bands have maxima at the zone-boundary point k = (0, 0, 0.5) (one valley). Here k is in the reciprocal axes of the conventional cell. Valleys with a barrier of under 15 meV between them count as one. Where two bands cross, the interpolation can make the crossing look like a valley.", "The sums count the calculated bands' states within 1.2 eV of the band edges, with BoltzTraP2's limit on the Fermi function's argument (fd._FD_XMAX) set to 60. For the second set, our script finds the mean squared velocity at each energy in bins of 0.005 meV, on up to eight randomly shifted k-meshes.", "BoltzTraP2 interpolated the bands from 670 k-points that symmetry leaves distinct, and misses further points near the edges by about 1 meV. The crystal's lattice planes lie up to 9.0 Å apart, so each k-point near a band edge was put on a line of 16 across the zone, at right angles to those planes. As a check, the sums were repeated with lines of half as many, with other random shifts. That changes the given tables of Seebeck coefficients and conductivities by 1% or less, with a coefficient's size taken as at least 86 μV/K and at most 500. The values along an axis are null wherever it conducts under 2% as well as the best, since the fit's errors of a few meV can exceed the bands' own dispersion along it.", "The values without an axis are for grains of all orientations side by side. In so low a symmetry the axes are the conductivity's principal ones, which are found anew at each doping and temperature. It can conduct under 5% as well along the second and along the third as it does at best, so the coefficient there is of little use."]}, "run_times": {"this_property": ["r²SCAN+SOC single point with band energies, 5 runs (34 atoms, 24 k-points): from 22 s (bands at 6 k-points) to 79 s (bands at 50 k-points) on 16 vCPUs (Intel Xeon), summing to 4.2 min.", "Gaussian-process model of a hybrid's correction to the bands, 3 runs: 1 to 2 s each on 4 vCPUs (AMD EPYC), summing to 4 s.", "HSE06+SOC single point with band energies, 4 runs (34 atoms, 12 k-points, light settings): from 2.3 min (bands at 6 k-points) to 2.8 min (bands at 9 k-points) on 32 vCPUs (Intel Xeon), summing to 10 min.", "r²SCAN+SOC single point with band energies, 7 runs (34 atoms, 24 k-points): from 76 s to 6.3 min (both of those: bands at 82 k-points) on 16 vCPUs (Intel Xeon), summing to 26 min.", "BoltzTraP2, band interpolation and Boltzmann transport, 2 runs (34 atoms, 15 bands): 15 s (270 irreducible k-points) and 23 s (670 irreducible k-points) on 4 vCPUs (AMD EPYC).", "BoltzTraP2, band interpolation and search for valleys (34 atoms, 15 bands, 104 irreducible k-points): 2 s on 4 vCPUs (AMD EPYC).", "Together these used 14 vCPU-hours."]}}